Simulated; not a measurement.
{"formula": "Co6RhPt", "space_group": "P-6m2", "property": "magnetic moments under pressure", "method": {"name": "r²SCAN, from cells of slightly less and more volume with the shape and atoms relaxed, at 0 K", "program": "dft", "known_error": "In our tests of r²SCAN on three strongly magnetic metals, the net moment's fall with pressure was within 12% of the measured one in two of them, but three times too small in YFe₂, and in 29 crystals whose d ln m/d ln V was 1 or more, another meta-GGA found no magnetic order in half, and typically differed by a factor of two in the rest."}, "notes": ["The values leave out spin–orbit coupling.", "The remaining notes are on the crystal's structure and ground state.", "r²SCAN puts the magnetic metals Cr, Fe and Co too low in energy beside many of their compounds, so one that has been made can seem unstable, most of all where that element is among its competing phases.", "The magnetic orders were compared without spin–orbit coupling, which is strong on Rh, and can change which is lowest.", "r²SCAN can give a metal moments that are too large, or that the real one lacks, and can choose the wrong order."], "structure": {"cell": {"a": 5.166, "c": 4.09}, "sites": [["Co", "3j", 0.5085, 0.4915, 0], ["Co", "3k", 0.8261, 0.1739, 0.5], ["Rh", "1a", 0, 0, 0], ["Pt", "1d", "1/3", "2/3", 0.5]], "relaxed_in": "r²SCAN", "starting_structure": "a calculated one from the Alexandria database"}, "values": {"log_moment_slope_with_log_volume": 0.5, "hydrostatic_bulk_modulus_GPa": 229}, "ground_state": {"method": "r²SCAN", "program": "dft", "energy_above_hull_meV_per_atom": 17, "magnetic_order": "ferromagnetic"}, "notes_on_the_results": {"notes": ["With 2% less and more volume (steps of 0.02 in ln V), and the shape and atoms relaxed, in the same magnetic order, the pressure changes by +4.79 and −4.37 GPa, which is a bulk modulus of 229 GPa. Each 1% of volume changes a by 0.35% and c by 0.30%.", "The integral of the spin density's size, which is 1.81 μB per atom, changes by −1.05% when squeezed and by +0.96% when stretched, so d ln m/d ln V is 0.50. The net moment changes by −0.119 and +0.104 μB per formula unit."]}, "run_times": {"this_property": ["r²SCAN relaxation in a fixed cell, 5 runs (8 atoms, 1,200 k-points, spin-polarised): from 16 s (1 step) to 29 s (3 steps) on 16 vCPUs (AMD EPYC), summing to 1.9 min."]}}